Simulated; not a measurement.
{"property": "core-level binding energies and their shifts (XPS)", "surface": "Si(100)-(2×1), with one H on each dimer atom", "species": "CF2 (difluorocarbene), after a reaction on the surface. It has become CHF2 (with H from the slab, bonded to the surface's Si). Within the slab 1 Si–H bond opened.", "structure_from": "r²SCAN+rVV10 in our DFT code relaxed it, after a search with a learned potential. That search was for the whole adsorbate and met this product on the way, so other products may lie lower, and the barrier to it wasn't calculated. In that functional it lies at -2.75 eV from the clean slab and the free adsorbate.", "series": ["Core levels of the products of the adsorption of CFx on Si(100)-(2×1), with one H on each dimer atom, changing the number of F", "Core levels of the products of the adsorption of CF2 on H-ended (100) faces, changing the semiconductor", "Core levels of the products of the adsorption of CF2 on H-ended Si, changing the face", "Core levels of the products of the adsorption of CF2 on the metals, nitrides and oxides that meet in selective deposition, changing the surface", "Core levels of the products of the adsorption of CF2 on Si(100), changing how the surface is ended"], "slab": "The slab was cut from the bulk crystal, with 7 atomic layers and an H-capped back. The lowest 2 layers and their H are held. Here its cell has 56 Si, 24 H, C and 2 F in all, on 1.18 nm², which makes 0.85 of the added species per nm². This is the flat monohydride, whereas a wafer that was last cleaned in HF is rougher and richer in H.", "definition": "A binding energy is the energy that takes one electron out of that atom's core shell, with the other electrons relaxed and the nuclei held, as in the main line of an X-ray photoelectron spectrum (XPS). It counts from the clean face's vacuum level, with the substrate's own lines held where they are on the clean face, as spectra are aligned in practice. A measured spectrum counts from the sample's Fermi level, and so lies several eV lower, so it's the distances between the lines here, the substrate's included, that compare with one. A shift is this line less the other, so that a positive one is a higher binding energy. Its initial-state part is the change in the depth of the shell's Kohn–Sham level without a hole, and its final-state part is the rest, which is negative where the hole is better screened. Satellites, multiplets and vibrations are left out.", "method": "Plane-wave PAW DFT in VASP 6.6.1, in r²SCAN, HSE06 and PBEsol, all on that one structure, with a cutoff of 450 eV, real-space projectors, Gaussian smearing of 0.05 eV, a shifted 2×2 mesh, and the Coulomb kernel cut off across the vacuum. The PAW files are Si_GW, H, C and F. Each energy is the difference of two self-consistent total energies, with and without the hole (ΔSCF). The hole is spherical and has no spin, and the rest of the core is frozen. The runs have no spin. The electron leaves the slab. Our own classical correction turns the thin slab, with a hole in every cell, into a thick solid with one hole. It treats the hole as a charge in a layered dielectric (after Komsa and Pasquarello, Phys. Rev. Lett. 110, 095505, 2013), whose permittivity is the slab's own answer to a field in r²SCAN. With a hole the bands' fillings are held, with few or no empty bands, so VASP's warnings of too few bands and of their order are expected. The energy is minimised until a step gains under 3 meV, or for at most 16 steps (twice, if those still gain over 30), in PBEsol from the ground state's orbitals, and then in each other functional from the last one's. That aims at the state which grows out of the ground state, though where the hole pulls an empty level down, electrons can drift into it. HSE06 took one point of that mesh, plus r²SCAN's change from there to the whole mesh. Charges are Bader's, from critic2, and count the hole's own. They're only a rough guide to a shift, since a hole makes its atom's basin swell, and the border between two atoms of one element moves easily. So a species' gain of Bader electrons overstates what the hole draws from the slab, most of all where its atom is bonded to the surface. A bond here is a distance within about 0.4 Å of the sum of two covalent radii.", "scale": "The calculation gives only differences, so each functional is made to match one measured line of each element, which no shift depends on: C 1s at 290.84 eV in CH4 gas (as given by Wang and Chong, 2025); F 1s at 694.31 eV in HF gas (as given by Beach, 1985); Si 2p3/2 at 107.1 eV in SiH4 gas (our estimate from the 107.3 eV that Ozaki et al., 2016 give for Si 2p, which we take for the doublet's centre).", "known_errors": "Our lab check was on bare and ended faces of Si, Ge, diamond and SiC, small organic molecules on Si and Ge, and bare III–V faces. r²SCAN missed 31 measured shifts between two lines of one element in one sample by 0.12 eV on average, or 25% of their mean size (HSE06 by 0.12 eV and PBEsol by 0.14 eV), and by 0.6 at most, and had the right sign in 24 of the 25 of 0.2 eV or more. It missed 6 distances between lines of unlike elements by 0.17 eV on average, or 0.06% (HSE06 by 0.16 eV and PBEsol by 0.24 eV), and by 0.3 at most. In a change of those from one species or surface to another it missed by 0.23 eV, or 25% of the changes' mean size. That met our own marks. On the molecules by which we chose the PAW files, r²SCAN's shifts differed on average from those of all-electron PySCF, whose whole core relaxes, by 0.05 eV for C (1%; 10 molecules; 0.03 eV in the final-state part alone), 0.03 eV for F (3%; 8 molecules; 0.01 eV in the final-state part alone) and 0.18 eV for Si (7%; 6 molecules; 0.11 eV in the final-state part alone). In tests on a few insulators and semiconductors, a line moved by 0.03 eV on average and 0.16 at most with the holes twice as far apart, at the same coverage (21 holes, in PBEsol); by 0.03 eV on average and 0.10 at most with a thicker slab (9 holes, in PBEsol); by 0.01 eV on average and 0.08 at most with a finer k-mesh (15 holes, in PBEsol); by 0.03 eV on average and 0.13 at most with a cutoff of 600 eV and exact projectors (9 holes, in r²SCAN). No shift of a surface species from a free molecule was checked against measurements, and such a one also has the error of the face's vacuum level. The lines are for this coverage, and include the field of the species in the other cells. In three PBEsol tests outside metals, a quarter of the coverage moved a line by 0.14 to 0.37 eV, or 14 to 27% of the species' change to the vacuum level. A line also depends on its structure: bonds 0.02 Å shorter moved one molecule's Hf 4f by 0.22 eV.", "substrate": {"about": "Its own lines are of a hole on one atom near the clean slab's middle, which is only 4 Å under its outermost atoms, moved by their initial-state shifts to the mean of that element's atoms there.", "binding_energy_eV": {"Si 2p3/2": {"r²SCAN": 103.85, "HSE06": 103.91, "PBEsol": 103.99}}, "standard_deviation_of_those_atoms'_levels_in_r²SCAN_eV": {"Si": 0.17}, "electronic_permittivity_in_the_slab's_middle_in_r²SCAN": 11.3, "change_of_the_vacuum_level_from_the_clean_face's_in_r²SCAN_eV": 0.14}, "lines": [{"line": "C 1s", "atom": "C1", "which_is": "C in CHF2, bonded to H and 2 F, and to Si of the surface", "atoms_like_it_with_itself": 1, "bond_lengths_ang": {"H": [1.1], "F": [1.38, 1.38], "surface Si": [1.93]}, "height_over_the_clean_face's_outermost_heavy_atom_ang": 1.7, "binding_energy_eV": {"r²SCAN": 293.04, "HSE06": 293.16, "PBEsol": 292.95}, "shifts": [{"from": "free CF2's C bonded to 2 F", "eV": {"r²SCAN": -5.15, "HSE06": -5.4, "PBEsol": -5.16}, "initial-state_part_in_r²SCAN_eV": -1.42, "final-state_part_in_r²SCAN_eV": -3.73}], "in_r²SCAN": {"bader_charge_without_and_with_the_hole_e": [0.59, -0.01], "species'_gain_of_bader_electrons_with_the_hole": 0.33, "correction_for_the_hole's_images_already_included_eV": 2.62}}, {"line": "F 1s", "atom": "F2", "which_is": "F in CHF2, bonded to C", "atoms_like_it_with_itself": 2, "bond_lengths_ang": {"C": [1.38]}, "height_over_the_clean_face's_outermost_heavy_atom_ang": 2.4, "binding_energy_eV": {"r²SCAN": 691.27, "HSE06": 691.23, "PBEsol": 691.26}, "shifts": [{"from": "free CF2's F bonded to C", "eV": {"r²SCAN": -4.22, "HSE06": -4.23, "PBEsol": -4.27}, "initial-state_part_in_r²SCAN_eV": -1.95, "final-state_part_in_r²SCAN_eV": -2.27}], "in_r²SCAN": {"bader_charge_without_and_with_the_hole_e": [-0.67, 0.05], "species'_gain_of_bader_electrons_with_the_hole": 0.26, "correction_for_the_hole's_images_already_included_eV": 2.77}}, {"line": "Si 2p3/2", "atom": "Si3", "which_is": "surface Si bonded to 3 Si, and to C of the species", "atoms_like_it_with_itself": 1, "bond_lengths_ang": {"Si": [2.35, 2.35, 2.4], "species C": [1.93]}, "height_over_the_clean_face's_outermost_heavy_atom_ang": -0.1, "binding_energy_eV": {"r²SCAN": 104.2, "HSE06": 104.28, "PBEsol": 104.29}, "shifts": [{"from": "the substrate's own line", "eV": {"r²SCAN": 0.35, "HSE06": 0.36, "PBEsol": 0.3}, "initial-state_part_in_r²SCAN_eV": 0.1, "final-state_part_in_r²SCAN_eV": 0.25}], "in_r²SCAN": {"bader_charge_without_and_with_the_hole_e": [0.55, -0.71], "correction_for_the_hole's_images_already_included_eV": 2.34}}], "agreement_of_the_functionals": {"shifts_whose_sign_they_agree_on": 3, "shifts_whose_sign_they_disagree_on": 0, "their_mean_span": "0.12 eV, or 4% of the shifts' mean size"}, "clean_face's_top_atoms'_binding_energies_in_r²SCAN_eV": ["Si bonded to H and 3 Si, 0.0 Å deep: 104.12", "Si bonded to 4 Si, 1.2 Å deep: 103.87"], "structure": {"about": "In Å, with z along the outward normal. The atoms with lines are numbered, and the rest of the species and the slab's nearest atoms follow.", "cell_ang": [[10.872, 0.0, 0.0], [0.0, 10.872, 0.0], [0.0, 0.0, 22.0]], "atoms": ["C1 0.00 0.00 0.00", "F2 1.10 0.48 0.68", "Si3 0.50 -0.53 -1.79", "H -0.45 -0.78 0.62", "F -0.91 1.04 -0.07", "Si 1.42 1.29 -2.96", "Si -1.32 -1.45 -2.97", "Si 2.20 -2.23 -1.75", "H -2.90 2.87 -0.32", "H 2.83 2.61 -0.34", "H -2.61 -2.85 -0.35", "H 2.55 -2.59 -0.34", "Si -0.02 -2.73 -4.45", "Si 2.70 0.00 -4.45"]}, "run_times": ["the ground state of a slab in VASP, in PBEsol and then r²SCAN, with its answer to a field (83 atoms): 817 s on 16 vCPUs (Intel Xeon).", "the ground state of a slab in VASP, in PBEsol and then r²SCAN and then HSE06 (83 atoms): 500 s on 16 vCPUs (AMD EPYC).", "a core hole of a slab in VASP, in PBEsol and then r²SCAN, 3 runs (83 atoms): 178 to 299 s each on 16 vCPUs (AMD EPYC, Intel Xeon).", "a core hole of a slab in VASP, in PBEsol and then r²SCAN and then HSE06, 3 runs (83 atoms): 271 to 441 s each on 16 vCPUs (AMD EPYC)."]}